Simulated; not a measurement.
{"material": "amorphous Ag₁₁Se₆₀S₂₉", "nominal_atomic_percent": {"Ag": 11.0, "S": 29.0, "Se": 60.0}, "how_its_cells_were_made": "The learned potential PET-MAD-S 1.6 cooled 6 melts of about 100 atoms (starting temperature 800 to 1000 K) at 9.2 to 11 K/ps, under 1 GPa and with its pressure corrected to DFT's, to 45% of their starting temperature, and then to 300 K in a few ps. VASP, in r²SCAN+rVV10 without spin, then relaxed each glass's atoms and volume at 0 K. The melts were cooled under a load, which was chosen to bring six trial glasses near their measured densities. So fast a quench leaves more disorder than a real glass has, and the composition may really crystallise or unmix.", "cell": "Number 1 of 6. One cell's values scatter about the glass's.", "atoms_in_the_cell": {"Ag": 10, "S": 28, "Se": 58}, "structure": {"method": "A learned potential's quench, last relaxed in r²SCAN+rVV10 by our DFT code.", "cubic_cell_side_angstrom": 13.682, "positions_angstrom": {"Ag": [[4.56, 8.14, 11.6], [1.52, 9.8, 3.42], [5.72, 12.8, 4.26], [4.17, 10.56, 2.58], [2.79, 10.18, 10.67], [5.79, 4.76, 0.59], [1.35, 3.93, 6.62], [9.93, 6.06, 10.78], [8.13, 11.0, 3.41], [9.12, 5.53, 1.01]], "S": [[3.38, 7.94, 8.76], [8.28, 9.73, 8.66], [4.06, 4.66, 10.74], [1.94, 8.18, 11.79], [8.94, 10.88, 5.71], [3.76, 1.32, 1.97], [11.63, 5.45, 1.13], [11.71, 2.2, 9.51], [10.15, 11.9, 2.46], [12.03, 7.06, 11.68], [7.42, 8.12, 7.54], [11.4, 10.42, 2.24], [8.67, 1.41, 10.45], [4.36, 6.34, 1.84], [10.0, 1.4, 8.84], [5.71, 3.51, 2.76], [6.98, 12.91, 2.15], [11.4, 7.51, 3.61], [7.4, 3.18, 3.68], [3.92, 11.96, 9.47], [1.34, 1.72, 5.48], [11.13, 7.94, 7.28], [0.85, 6.27, 3.87], [6.1, 9.51, 3.67], [9.19, 12.79, 6.23], [9.55, 9.04, 9.96], [6.34, 9.82, 11.25], [5.19, 5.72, 11.99]], "Se": [[6.47, 6.79, 9.0], [5.16, 10.98, 7.97], [1.89, 0.13, 2.18], [8.23, 12.96, 10.82], [1.71, 4.59, 0.83], [12.64, 13.2, 6.5], [3.32, 12.17, 4.78], [11.53, 4.51, 9.13], [0.38, 6.04, 7.83], [6.18, 2.45, 8.69], [8.16, 9.14, 12.13], [11.99, 2.15, 2.85], [10.7, 1.18, 1.09], [6.4, 11.6, 0.47], [11.48, 4.13, 5.42], [7.36, 4.55, 5.66], [13.17, 11.51, 13.11], [11.18, 10.85, 12.11], [4.58, 12.62, 13.03], [7.18, 8.74, 1.87], [12.61, 6.9, 5.96], [10.72, 1.89, 4.82], [2.6, 1.45, 10.16], [12.61, 10.21, 4.18], [7.97, 5.08, 9.45], [1.18, 3.25, 9.68], [0.68, 12.11, 11.16], [2.1, 11.55, 1.43], [0.82, 12.5, 7.69], [7.34, 0.35, 5.96], [0.22, 2.97, 0.1], [4.09, 8.23, 0.84], [5.58, 1.0, 12.53], [11.81, 7.64, 0.01], [9.45, 7.61, 4.55], [12.13, 9.89, 7.65], [2.45, 0.37, 6.67], [8.46, 1.79, 0.91], [1.6, 8.19, 7.68], [9.46, 12.37, 12.73], [1.85, 0.33, 12.06], [13.22, 12.52, 4.33], [13.61, 9.33, 9.36], [7.93, 6.73, 2.96], [1.67, 4.34, 3.23], [5.65, 5.96, 5.22], [4.59, 2.84, 6.9], [6.02, 0.21, 8.03], [3.64, 10.37, 6.28], [3.91, 2.3, 13.65], [2.46, 7.65, 4.51], [7.96, 3.66, 13.19], [3.95, 5.03, 6.81], [11.86, 4.11, 13.15], [1.83, 5.09, 11.05], [10.06, 4.61, 7.27], [1.76, 8.46, 0.29], [8.16, 6.82, 12.56]]}}, "density": {"method": "The volume that VASP's r²SCAN+rVV10 gave after the learned potential's quench.", "known_error": "It was about 4% under the measured density in 32 chalcogenide glasses and films.", "g_per_cm3": 4.25}, "thermal_conductivity": {"method": "Calculated by the harmonic theory of Allen and Feldman, in r²SCAN+rVV10 without spin, by our plane-wave PAW DFT code. That relaxed the cell's atoms again at its volume, to 0.003 eV/Å, and found its force constants by perturbation theory, at 420 eV and Γ. They were interpolated to 4×4×4 wavevectors. The long-ranged forces of the Born charges are left out in this cell, where the filled and empty levels at that k-point, which may be a defect's, lie within 0.5 eV, and the levels there are smeared by 0.05 eV. A mode's diffusivity sums its couplings to the others by the heat flux, and we gave that sum's delta function a Gaussian's standard deviation of 0.4 meV, which is four spacings of the lower half of the modes. The modes have Bose–Einstein statistics, and the structure is frozen at every temperature. Anharmonicity, the long free paths of sound waves, any electrons' heat and a film's interfaces are left out.", "known_error": "It usually reads low, and it failed its check on changes. For about 35 chalcogenide glasses and films at room temperature, it gave a median of about 0.75 of the measured value, and 0.6 to 1.15 for eight in ten. Most bulk selenides read about 0.7, as did Ge₂Sb₂Te₅, the best-measured film, while one laboratory's films and two Te-rich glasses mostly read high. It followed the changes among bulk Ge–Ga–Se glasses, but among like tellurides it did worse than assuming none. Other temperatures are unchecked, and many such glasses soften or crystallise below 600 K.", "cautions": ["Some of these results are doubtful; see the notes after them."], "at_300_k_w_per_m_k": 0.161, "along_x_y_and_z_at_300_k_w_per_m_k": [0.155, 0.183, 0.146], "by_temperature_w_per_m_k": {"100 K": 0.149, "150 K": 0.156, "200 K": 0.159, "250 K": 0.16, "300 K": 0.161, "400 K": 0.162, "500 K": 0.162, "600 K": 0.163}, "notes_on_the_results": {"cautions": ["In this cell, some interpolated modes away from Γ are imaginary, and are left out."]}}, "run_times": ["r²SCAN+rVV10 relaxation, perturbation theory and Allen–Feldman sums in our DFT code (96 atoms): 2,981 s on 16 vCPUs (AMD EPYC)."]}